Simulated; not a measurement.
{"formula": "Ti4PdCu", "space_group": "P4/mmm", "property": "orbital make-up of the electronic states", "method": {"name": "r²SCAN, with Löwdin's projections of the states", "program": "our DFT code", "known_error": "In our tests on 61 crystals, our DFT code and VASP agreed within 0.05 eV on a centre and 1 point on a share nine times in ten, but another choice of orbitals often changes a share by 10 to 60% of itself, and typically moves a centre by 0.1 eV, or by 0.3 for an early metal's d and 0.7 for a metal's p."}, "notes": ["Our DFT code projects the states on free atoms' orbitals, made orthogonal by Löwdin's method, and our own script averages over energy, so counts and shares are approximate.", "A shell's centre is the mean energy of the middle 80% of its filled states, over all its element's atoms, and its marks are the means around their 10% and 90% points. Its count includes its share of the bonds, so a formally empty shell has one too.", "Energies are from the Fermi level, and states are counted down to −12 eV, or −17 for Ti 3d. A shell may have gaps between its marks, so its centre is a mean and needn't be a level. Weight in a distant band can pull a mark far out, and the centre too.", "Densities of states are of both spins, and are converged to about 5%, except beside narrow peaks and in dips. Those at the Fermi level are averaged over about 0.1 eV, so beside a steep edge they take in its tail.", "The rest of the states lies in shells that aren't named, such as most elements' outer s, or in no orbital, as between the atoms. Most metals' empty p shells aren't projected on, so their neighbours' counts and shares take in part of that weight."], "structure": {"cell": {"a": 2.925, "c": 10.942}, "sites": [["Ti", "2g", 0, 0, 0.3426], ["Ti", "2h", 0.5, 0.5, 0.1693], ["Pd", "1a", 0, 0, 0], ["Cu", "1d", 0.5, 0.5, 0.5]], "relaxed_in": "r²SCAN", "starting_structure": "a calculated one from the Open Quantum Materials Database"}, "values": {"filled_shells": {"Ti 3d": {"electrons_per_atom": 2.9, "centre_eV": -1.37, "lower_mark_eV": -3.8, "upper_mark_eV": -0.4}, "Pd 4d": {"electrons_per_atom": 9.3, "centre_eV": -3.71, "lower_mark_eV": -4.7, "upper_mark_eV": -2.1}, "Cu 3d": {"electrons_per_atom": 9.7, "centre_eV": -3.48, "lower_mark_eV": -4.0, "upper_mark_eV": -2.5}}, "states_at_the_fermi_level_per_eV_per_atom": 0.43, "mean_states_per_eV_per_atom_in_ranges_from_the_fermi_level": {"−1.5 to 0 eV": 1.11, "−0.3 to 0 eV": 0.78, "0 to 0.3 eV": 0.45, "0 to 1.5 eV": 1.22}, "shares_at_the_fermi_level_percent": {"Ti 3d": 61, "Pd 4d": 7, "Cu 3d": 2, "the rest": 30}, "states_at_the_fermi_level_per_eV_per_atom_of_its_element": {"Ti 3d": 0.4, "Pd 4d": 0.19, "Cu 3d": 0.05}}, "ground_state": {"method": "r²SCAN", "program": "our DFT code", "energy_above_hull_meV_per_atom": 9, "magnetic_order": "none"}, "notes_on_the_results": {"notes": ["Within 1.5 eV of the Fermi level the density of states, per eV and atom and averaged over about 0.1 eV, is highest (2.21) at −0.75 eV. It stays above half of that from −1.18 to −0.58 eV. Within 1.5 eV of the Fermi level it is lowest (0.42) at +0.05 eV."]}, "run_times": {"this_property": ["Our DFT code, r²SCAN single point with density of states (6 atoms, 576 k-points, 2,904-point k-mesh for the density of states): 37 s on 4 vCPUs (AMD EPYC)."]}}